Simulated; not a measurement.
{"formula": "Ba2UN3", "space_group": "Cmme", "property": "Bader charges", "method": {"name": "r²SCAN, with Bader's analysis of the density", "program": "our DFT code", "known_error": "In our tests on over 100 crystals, our DFT code's and VASP's mean charges of an element differed by 0.01 e in the median, and by about 0.3 e at most, in perchlorates, where our DFT code's match a calculation with all the electrons."}, "notes": ["A Bader charge is not an oxidation state: in a salt it's usually smaller, and in an alloy it also counts how the atoms share the space.", "Our own script averages the atoms' charges, and gives any maximum of the density on a bond between two like atoms of a non-metal or metalloid to those atoms.", "The values leave out spin–orbit coupling.", "The remaining notes are on the crystal's structure and ground state.", "A partly filled 5f shell has several states in r²SCAN, and a calculation can end in one that is up to 0.1 eV per atom above the lowest, with another gap and another ranking of the magnetic orders. In our tests against measurement, r²SCAN bound U₂N₃ too strongly, by 0.12 to 0.15 eV per atom, though it had UN's formation energy right.", "The ground state's moments on uranium are the spins alone, without the orbital moments that spin–orbit coupling brings. The real moments on uranium, and their order, may be quite different, or they may vanish.", "r²SCAN puts the filled 5f levels of uranium too high and the empty ones too low, so the real gap may be much wider than r²SCAN's.", "The ground state's two gaps alone don't show whether spin–orbit coupling has inverted the bands.", "With spin–orbit coupling a gap in r²SCAN is usually too narrow, unless the bands are inverted, so it needn't be nearer the real one than the gap without.", "r²SCAN can choose the wrong magnetic order, or give one to a crystal that really has none."], "structure": {"cell": {"a": 6.174, "b": 13.693, "c": 6.047}, "sites": [["Ba", "8m", 0, 0.0981, 0.2392], ["U", "4g", 0, 0.25, 0.7507], ["N", "4e", 0.25, 0.25, 0], ["N", "8m", 0, 0.1061, 0.7305]], "relaxed_in": "r²SCAN", "starting_structure": "a calculated one from the Alexandria database"}, "values": {"mean_charges_e": {"Ba": 1.38, "U": 1.89, "N": -1.55}, "mean_basin_volumes_Å3": {"Ba": 26.7, "U": 22.6, "N": 17.3}}, "ground_state": {"method": "r²SCAN", "program": "our DFT code", "energy_above_hull_meV_per_atom": 37, "magnetic_order": "antiferromagnetic"}, "run_times": {"this_property": ["Our DFT code, r²SCAN single point with Bader charges (24 atoms, 72 k-points, spin-polarised): 72 s on 16 vCPUs (Intel Xeon)."]}}